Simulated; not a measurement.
{"material": "amorphous Si₀.₈Hf₀.₂O₂ on SiGe", "family": "amorphous insulators on silicon, germanium and other cubic channels", "design": {"channel": "SiGe", "host": "Si", "guest": "Hf", "share": 0.2, "nitrogen": 0}, "what": "one periodic stack of amorphous Si₀.₈Hf₀.₂O₂ and SiGe(001), with two interfaces", "formula": "Hf9Ge44O106Si80", "method": "A stack is periodic, with two abrupt interfaces on SiGe(001), and has no native oxide, interlayer, hydrogen or fixed charge. The insulator has just enough extra anions to take the electrons of the faces' cut bonds. The channel is an unstrained, ordered cell of eight atoms, and not a random alloy. The insulator was melted and quenched between the faces by the learned potential PET-MAD, with every mass set to 25 u, under restraints that keep the channel whole, its back bonds free of anions, the anions apart and the film unpolarised. Then r²SCAN relaxed it for up to about eight steps at one k-point, with the channel's inner planes held, and lined up the two sides by the potentials at their atoms. The insulator's edges are medians over 6 cells of the glass alone, which PET-MAD quenched and r²SCAN relaxed. They are from PBE0 with 1/ε∞ of exact exchange, in one snapshot of PET-MAD's zero-point and 300 K vibrations. The channel's edges are HSE06's at r²SCAN's lattice, with the valence edge raised as spin–orbit coupling raises r²SCAN's. The code is our DFT code, but for the channel's lattice and spin–orbit shift and the glass's ε∞, which are VASP's.", "check_against_measurements": {"summary": "This method failed its check, against internal photoemission from one group on 12 channels and photoemission from seven groups on silicon. Between channels, a change in the insulator's conduction edge over the channel's valence edge was 0.68 eV off (root mean square), where 0.5 was allowed and predicting no change gives 0.70. A change of insulator was 0.69 eV off for electrons, against 0.64, and 0.87 for holes, against 0.92. Without silica, both were about twice as far off as predicting no change. Against internal photoemission, the conduction edges of insulators other than silica lay 0.5 eV too low on silicon, on average, and 0.5 eV too high on germanium. Barriers for holes were 0.7 eV too high on average, and Al₂O₃'s and HfO₂'s on silicon 0.9 to 2.3 eV too high. Nine of the alloy channels weren't compared, SiGe among them. The channel's gap, which the barrier for electrons subtracts, is unchecked, as are the density, the permittivity and the bonds.", "properties": {}}, "caveats": ["The potential feels no long-range field, and it sets where the ions near the interface end up, and so the interface's dipole. Melting eight pairs again in r²SCAN moved their mean barriers by up to 0.7 eV, and the standard errors leave that out.", "A stack has a gap if r²SCAN gives it over 0.3 eV at its one k-point. The others are averaged in, and the mean is unsound if they are the majority.", "By our own rule, a cell is partly crystallised if its cations' strongest Bragg peak is over half a perfect crystal's. Glassy ones have 0.15 to 0.4 of it, and some lie between.", "The hybrid's gaps of these glasses can miss those of real films by about 2 eV either way. Silica's is 9.9 eV against a measured 8.9 (Afanas'ev and Stesmans, 2000)."], "this_stack": {"electron_barrier_ev": 5.454, "hole_barrier_ev": 2.621, "r2scan_gap_at_one_k_point_ev": 0.031}, "mean_of_all_stacks": {"electron_barrier_ev": 3.393, "hole_barrier_ev": 4.682, "percent_with_a_gap": 90.0}, "partly_crystallised": false, "strongest_bragg_peak_of_the_cations": 0.219, "mean_atom_of_the_channel_faces": {"bonds_to_insulator_anions": 1.938, "bonds_to_insulator_cations": 0.125, "bonds_along_the_face": 0.0, "share_with_under_four_bonds": 0.0}, "largest_force_left_ev_angstrom": 0.031, "quench_ps": 13.8, "structure_from_learned_potential": {"lattice_angstrom": [[11.106, 0.0, 0.0], [0.0, 11.106, 0.0], [0.0, 0.0, 33.153]], "sites_fractional": [["Si", 0.9977, 0.9844, 0.4132], ["Ge", 0.2696, 0.2666, 0.4175], ["Si", 0.0257, 0.5247, 0.4182], ["Ge", 0.2325, 0.7296, 0.415], ["Si", 0.5179, 0.0134, 0.4168], ["Ge", 0.7396, 0.2339, 0.4117], ["Si", 0.4849, 0.4673, 0.4228], ["Ge", 0.7745, 0.7921, 0.4324], ["Si", 0.1246, 0.3804, 0.3772], ["Ge", 0.3823, 0.125, 0.3759], ["Si", 0.1233, 0.8688, 0.3729], ["Ge", 0.3888, 0.6176, 0.3799], ["Si", 0.6164, 0.3758, 0.3757], ["Ge", 0.8877, 0.122, 0.3731], ["Si", 0.6298, 0.8747, 0.38], ["Ge", 0.8755, 0.634, 0.3829], ["Si", 0.0076, 0.255, 0.3346], ["Ge", 0.2488, 0.0009, 0.3351], ["Si", 0.997, 0.7465, 0.3346], ["Ge", 0.2523, 0.5031, 0.3356], ["Si", 0.5029, 0.2493, 0.3336], ["Ge", 0.7474, 0.9991, 0.3348], ["Si", 0.5068, 0.7493, 0.3375], ["Ge", 0.7488, 0.5056, 0.3379], ["Si", 0.1223, 0.125, 0.2931], ["Ge", 0.3778, 0.375, 0.2931], ["Si", 0.1223, 0.625, 0.2931], ["Ge", 0.3778, 0.875, 0.2931], ["Si", 0.6223, 0.125, 0.2931], ["Ge", 0.8778, 0.375, 0.2931], ["Si", 0.6223, 0.625, 0.2931], ["Ge", 0.8778, 0.875, 0.2931], ["Si", 0.0027, 0.0, 0.2512], ["Ge", 0.2472, 0.25, 0.2512], ["Si", 0.0027, 0.5, 0.2512], ["Ge", 0.2472, 0.75, 0.2512], ["Si", 0.5027, 0.0, 0.2512], ["Ge", 0.7472, 0.25, 0.2512], ["Si", 0.5027, 0.5, 0.2512], ["Ge", 0.7472, 0.75, 0.2512], ["Si", 0.1223, 0.375, 0.2094], ["Ge", 0.3778, 0.125, 0.2094], ["Si", 0.1223, 0.875, 0.2094], ["Ge", 0.3778, 0.625, 0.2094], ["Si", 0.6223, 0.375, 0.2094], ["Ge", 0.8778, 0.125, 0.2094], ["Si", 0.6223, 0.875, 0.2094], ["Ge", 0.8778, 0.625, 0.2094], ["Si", 0.0027, 0.25, 0.1675], ["Ge", 0.2472, 0.0, 0.1675], ["Si", 0.0027, 0.75, 0.1675], ["Ge", 0.2472, 0.5, 0.1675], ["Si", 0.5027, 0.25, 0.1675], ["Ge", 0.7472, 0.0, 0.1675], ["Si", 0.5027, 0.75, 0.1675], ["Ge", 0.7472, 0.5, 0.1675], ["Si", 0.1223, 0.125, 0.1256], ["Ge", 0.3778, 0.375, 0.1256], ["Si", 0.1223, 0.625, 0.1256], ["Ge", 0.3778, 0.875, 0.1256], ["Si", 0.6223, 0.125, 0.1256], ["Ge", 0.8778, 0.375, 0.1256], ["Si", 0.6223, 0.625, 0.1256], ["Ge", 0.8778, 0.875, 0.1256], ["Si", 0.0059, 0.9984, 0.0849], ["Ge", 0.2575, 0.2395, 0.0828], ["Si", 0.0099, 0.4989, 0.0845], ["Ge", 0.2486, 0.7452, 0.0827], ["Si", 0.5051, 0.0026, 0.084], ["Ge", 0.7458, 0.248, 0.0834], ["Si", 0.5003, 0.5068, 0.084], ["Ge", 0.7551, 0.7405, 0.0838], ["Si", 0.128, 0.3673, 0.0453], ["Ge", 0.4006, 0.132, 0.037], ["Si", 0.1285, 0.8789, 0.043], ["Ge", 0.383, 0.6291, 0.0391], ["Si", 0.6285, 0.3898, 0.0443], ["Ge", 0.8773, 0.1164, 0.0442], ["Si", 0.6196, 0.8652, 0.0471], ["Ge", 0.9019, 0.6316, 0.0411], ["Si", 0.9839, 0.2615, 0.0073], ["Ge", 0.277, 0.9815, 0.0015], ["Si", 0.9961, 0.7851, 0.9965], ["Ge", 0.269, 0.4734, 0.0025], ["Si", 0.503, 0.2942, 0.9969], ["Ge", 0.7624, 0.9662, 0.006], ["Si", 0.4915, 0.7758, 0.9987], ["Ge", 0.7815, 0.489, 0.0035], ["O", 0.5797, 0.3107, 0.882], ["O", 0.914, 0.5176, 0.5969], ["Si", 0.7705, 0.1736, 0.7446], ["Si", 0.0434, 0.9908, 0.5509], ["Si", 0.2359, 0.449, 0.5388], ["O", 0.6182, 0.1135, 0.4357], ["O", 0.3656, 0.5748, 0.6363], ["Hf", 0.4332, 0.9869, 0.6464], ["O", 0.9817, 0.0099, 0.9254], ["Si", 0.9814, 0.1564, 0.6254], ["Si", 0.5704, 0.717, 0.7317], ["O", 0.5534, 0.5459, 0.8975], ["O", 0.1346, 0.8851, 0.563], ["O", 0.5476, 0.4917, 0.4651], ["Si", 0.5285, 0.2485, 0.7689], ["O", 0.5674, 0.0599, 0.8953], ["O", 0.6798, 0.473, 0.8339], ["O", 0.231, 0.8233, 0.898], ["O", 0.3509, 0.1562, 0.6462], ["Si", 0.2234, 0.2616, 0.8813], ["O", 0.3394, 0.5345, 0.5169], ["Hf", 0.4366, 0.1421, 0.8634], ["Si", 0.1097, 0.1505, 0.4816], ["O", 0.4718, 0.813, 0.9026], ["O", 0.4573, 0.375, 0.7649], ["O", 0.6787, 0.7346, 0.8488], ["Hf", 0.7414, 0.6251, 0.8095], ["O", 0.122, 0.1647, 0.8954], ["O", 0.753, 0.3772, 0.614], ["O", 0.4811, 0.7542, 0.4981], ["O", 0.9741, 0.2891, 0.606], ["O", 0.326, 0.9919, 0.7023], ["O", 0.6585, 0.8071, 0.7073], ["O", 0.8743, 0.3524, 0.0018], ["O", 0.0284, 0.9773, 0.7685], ["O", 0.2301, 0.3729, 0.6473], ["O", 0.3167, 0.3268, 0.5375], ["O", 0.5126, 0.6283, 0.698], ["O", 0.8765, 0.4878, 0.7426], ["O", 0.5942, 0.2725, 0.9599], ["O", 0.7529, 0.8156, 0.4852], ["Si", 0.34, 0.1184, 0.7262], ["O", 0.8762, 0.8639, 0.9886], ["Hf", 0.7635, 0.4818, 0.5648], ["O", 0.3148, 0.7368, 0.566], ["O", 0.7431, 0.7376, 0.6327], ["O", 0.6431, 0.6342, 0.7627], ["Si", 0.1055, 0.758, 0.9068], ["O", 0.6756, 0.0029, 0.9637], ["O", 0.9412, 0.0112, 0.8437], ["Si", 0.2349, 0.2326, 0.6602], ["O", 0.3416, 0.9592, 0.5976], ["O", 0.4757, 0.158, 0.7339], ["Si", 0.3993, 0.674, 0.6715], ["O", 0.1214, 0.0863, 0.5242], ["O", 0.823, 0.0942, 0.7816], ["O", 0.7648, 0.2486, 0.4641], ["O", 0.9566, 0.4628, 0.4551], ["Si", 0.7735, 0.7865, 0.6777], ["O", 0.2739, 0.8009, 0.4596], ["O", 0.8634, 0.6967, 0.7012], ["O", 0.1993, 0.5162, 0.9577], ["O", 0.9906, 0.815, 0.8838], ["O", 0.3459, 0.2355, 0.9062], ["Si", 0.3672, 0.7416, 0.7868], ["O", 0.3812, 0.3691, 0.4375], ["O", 0.1085, 0.4414, 0.5151], ["O", 0.4564, 0.9532, 0.4551], ["Hf", 0.6168, 0.7076, 0.9044], ["O", 0.8734, 0.2529, 0.7246], ["O", 0.0722, 0.0525, 0.4473], ["Hf", 0.172, 0.9234, 0.7391], ["O", 0.2388, 0.4199, 0.7926], ["O", 0.6151, 0.0211, 0.6444], ["Si", 0.1461, 0.6787, 0.693], ["Si", 0.7882, 0.9172, 0.5196], ["O", 0.3849, 0.8696, 0.9862], ["Si", 0.3873, 0.8561, 0.4841], ["Si", 0.9235, 0.944, 0.8855], ["Si", 0.0907, 0.0995, 0.9364], ["O", 0.9756, 0.4833, 0.9332], ["O", 0.5821, 0.7162, 0.9679], ["O", 0.3765, 0.7642, 0.8346], ["Hf", 0.4605, 0.6565, 0.5472], ["O", 0.7602, 0.1701, 0.915], ["O", 0.2881, 0.6676, 0.7036], ["Si", 0.3758, 0.4605, 0.7943], ["O", 0.1342, 0.5983, 0.6518], ["Si", 0.698, 0.7595, 0.5868], ["Si", 0.6934, 0.0382, 0.9162], ["Si", 0.5636, 0.4477, 0.8616], ["Si", 0.9245, 0.6269, 0.7393], ["O", 0.7195, 0.0429, 0.5064], ["Si", 0.9575, 0.0682, 0.7987], ["O", 0.2024, 0.0291, 0.9575], ["O", 0.1275, 0.6193, 0.4332], ["O", 0.1052, 0.1616, 0.6533], ["O", 0.8627, 0.4042, 0.5229], ["O", 0.2586, 0.233, 0.7103], ["Si", 0.2809, 0.8775, 0.5637], ["O", 0.4745, 0.7964, 0.7582], ["O", 0.56, 0.4834, 0.5501], ["O", 0.9317, 0.9433, 0.523], ["O", 0.7145, 0.089, 0.7104], ["O", 0.0067, 0.2516, 0.4839], ["O", 0.1192, 0.6205, 0.8924], ["O", 0.264, 0.2282, 0.8361], ["O", 0.2424, 0.8055, 0.7737], ["Si", 0.9828, 0.39, 0.4974], ["O", 0.0739, 0.3537, 0.7362], ["O", 0.9367, 0.414, 0.6714], ["O", 0.5617, 0.229, 0.5064], ["Hf", 0.4686, 0.3857, 0.5113], ["O", 0.0714, 0.7565, 0.956], ["O", 0.8933, 0.9, 0.4303], ["Si", 0.8959, 0.401, 0.6251], ["O", 0.3549, 0.987, 0.8607], ["O", 0.1619, 0.3916, 0.8901], ["O", 0.7423, 0.8838, 0.5644], ["O", 0.8514, 0.1309, 0.6466], ["O", 0.2537, 0.0899, 0.7652], ["O", 0.0457, 0.2024, 0.9685], ["O", 0.3857, 0.373, 0.9863], ["O", 0.9955, 0.0556, 0.5908], ["O", 0.0668, 0.6213, 0.7292], ["Si", 0.2328, 0.5102, 0.6302], ["O", 0.5083, 0.1835, 0.8113], ["O", 0.116, 0.822, 0.6933], ["Si", 0.6745, 0.2869, 0.9186], ["O", 0.8933, 0.6808, 0.7832], ["Si", 0.7471, 0.042, 0.6654], ["O", 0.2068, 0.5001, 0.5828], ["O", 0.8267, 0.9192, 0.6704], ["O", 0.7442, 0.6547, 0.5572], ["O", 0.7907, 0.6435, 0.9195], ["O", 0.6691, 0.2661, 0.7606], ["Si", 0.8334, 0.516, 0.9344], ["Hf", 0.1706, 0.2634, 0.7765], ["O", 0.7796, 0.9351, 0.8964], ["O", 0.0296, 0.1938, 0.8029], ["O", 0.5535, 0.752, 0.5864], ["O", 0.4356, 0.4446, 0.839], ["Si", 0.1151, 0.4983, 0.9182], ["O", 0.3333, 0.9315, 0.5209], ["O", 0.3814, 0.5987, 0.781], ["Si", 0.9431, 0.3776, 0.7186], ["Si", 0.3599, 0.8487, 0.8742], ["Si", 0.6652, 0.1576, 0.4841], ["O", 0.4223, 0.8104, 0.6578], ["O", 0.764, 0.3997, 0.9174], ["O", 0.2351, 0.2059, 0.465]]}, "structure_after_r2scan": {"lattice_angstrom": [[11.106, 0.0, 0.0], [0.0, 11.106, 0.0], [0.0, 0.0, 33.153]], "sites_fractional": [["Si", 0.9955, 0.9824, 0.4132], ["Ge", 0.26, 0.2644, 0.4174], ["Si", 0.0204, 0.5262, 0.4176], ["Ge", 0.2278, 0.7307, 0.4136], ["Si", 0.5117, 0.0109, 0.4163], ["Ge", 0.7355, 0.2344, 0.4116], ["Si", 0.4786, 0.4635, 0.423], ["Ge", 0.7687, 0.7937, 0.43], ["Si", 0.1195, 0.3798, 0.377], ["Ge", 0.3748, 0.1236, 0.3764], ["Si", 0.1205, 0.869, 0.3719], ["Ge", 0.3862, 0.6178, 0.3806], ["Si", 0.613, 0.3748, 0.3758], ["Ge", 0.8859, 0.1241, 0.3743], ["Si", 0.6248, 0.8749, 0.3785], ["Ge", 0.87, 0.6338, 0.382], ["Si", 0.0052, 0.2539, 0.3344], ["Ge", 0.2471, 0.9991, 0.3343], ["Si", 0.9943, 0.7458, 0.3344], ["Ge", 0.251, 0.5014, 0.336], ["Si", 0.4996, 0.2467, 0.3341], ["Ge", 0.7477, 0.9993, 0.3351], ["Si", 0.504, 0.7471, 0.337], ["Ge", 0.7467, 0.5034, 0.3373], ["Si", 0.1223, 0.125, 0.2931], ["Ge", 0.3778, 0.375, 0.2931], ["Si", 0.1223, 0.625, 0.2931], ["Ge", 0.3778, 0.875, 0.2931], ["Si", 0.6223, 0.125, 0.2931], ["Ge", 0.8778, 0.375, 0.2931], ["Si", 0.6223, 0.625, 0.2931], ["Ge", 0.8778, 0.875, 0.2931], ["Si", 0.0027, 0.0, 0.2512], ["Ge", 0.2472, 0.25, 0.2512], ["Si", 0.0027, 0.5, 0.2512], ["Ge", 0.2472, 0.75, 0.2512], ["Si", 0.5027, 0.0, 0.2512], ["Ge", 0.7472, 0.25, 0.2512], ["Si", 0.5027, 0.5, 0.2512], ["Ge", 0.7472, 0.75, 0.2512], ["Si", 0.1223, 0.375, 0.2094], ["Ge", 0.3778, 0.125, 0.2094], ["Si", 0.1223, 0.875, 0.2094], ["Ge", 0.3778, 0.625, 0.2094], ["Si", 0.6223, 0.375, 0.2094], ["Ge", 0.8778, 0.125, 0.2094], ["Si", 0.6223, 0.875, 0.2094], ["Ge", 0.8778, 0.625, 0.2094], ["Si", 0.0027, 0.25, 0.1675], ["Ge", 0.2472, 0.0, 0.1675], ["Si", 0.0027, 0.75, 0.1675], ["Ge", 0.2472, 0.5, 0.1675], ["Si", 0.5027, 0.25, 0.1675], ["Ge", 0.7472, 0.0, 0.1675], ["Si", 0.5027, 0.75, 0.1675], ["Ge", 0.7472, 0.5, 0.1675], ["Si", 0.1223, 0.125, 0.1256], ["Ge", 0.3778, 0.375, 0.1256], ["Si", 0.1223, 0.625, 0.1256], ["Ge", 0.3778, 0.875, 0.1256], ["Si", 0.6223, 0.125, 0.1256], ["Ge", 0.8778, 0.375, 0.1256], ["Si", 0.6223, 0.625, 0.1256], ["Ge", 0.8778, 0.875, 0.1256], ["Si", 0.004, 0.9988, 0.0849], ["Ge", 0.256, 0.2407, 0.0828], ["Si", 0.0076, 0.5, 0.0843], ["Ge", 0.2469, 0.7461, 0.0828], ["Si", 0.5024, 0.0038, 0.0837], ["Ge", 0.7443, 0.2488, 0.0837], ["Si", 0.4985, 0.5072, 0.0836], ["Ge", 0.753, 0.7417, 0.0839], ["Si", 0.1236, 0.3661, 0.0451], ["Ge", 0.3939, 0.1308, 0.0356], ["Si", 0.1227, 0.8763, 0.0427], ["Ge", 0.3772, 0.6283, 0.0379], ["Si", 0.625, 0.3876, 0.0442], ["Ge", 0.8736, 0.1157, 0.0441], ["Si", 0.6153, 0.8648, 0.0471], ["Ge", 0.8939, 0.6287, 0.0404], ["Si", 0.9792, 0.2611, 0.0069], ["Ge", 0.267, 0.9803, 0.0004], ["Si", 0.9876, 0.783, 0.9967], ["Ge", 0.2602, 0.472, 0.0011], ["Si", 0.4961, 0.2945, 0.9973], ["Ge", 0.7565, 0.9659, 0.0059], ["Si", 0.4852, 0.7785, 0.9981], ["Ge", 0.774, 0.4855, 0.0027], ["O", 0.5585, 0.3075, 0.8819], ["O", 0.8971, 0.5097, 0.5961], ["Si", 0.7427, 0.169, 0.7456], ["Si", 0.0244, 0.9952, 0.5507], ["Si", 0.22, 0.44, 0.5386], ["O", 0.612, 0.1123, 0.4335], ["O", 0.3394, 0.5724, 0.634], ["Hf", 0.4071, 0.9846, 0.6472], ["O", 0.9625, 0.0091, 0.9263], ["Si", 0.9553, 0.1507, 0.6261], ["Si", 0.5433, 0.7109, 0.7297], ["O", 0.5343, 0.5427, 0.8972], ["O", 0.1203, 0.8914, 0.5597], ["O", 0.5378, 0.4862, 0.4658], ["Si", 0.4999, 0.2403, 0.7694], ["O", 0.5471, 0.0539, 0.8977], ["O", 0.6525, 0.4673, 0.8319], ["O", 0.2136, 0.8201, 0.897], ["O", 0.3216, 0.1521, 0.6459], ["Si", 0.204, 0.2569, 0.8803], ["O", 0.3222, 0.527, 0.5163], ["Hf", 0.4196, 0.1367, 0.8646], ["Si", 0.0959, 0.1522, 0.4809], ["O", 0.4529, 0.8053, 0.9006], ["O", 0.4203, 0.3624, 0.766], ["O", 0.6571, 0.729, 0.8466], ["Hf", 0.717, 0.6182, 0.8074], ["O", 0.1055, 0.1567, 0.8941], ["O", 0.7302, 0.3749, 0.6117], ["O", 0.4628, 0.7475, 0.4973], ["O", 0.9484, 0.2805, 0.6045], ["O", 0.295, 0.9863, 0.702], ["O", 0.6303, 0.8006, 0.7046], ["O", 0.8691, 0.3511, 0.0012], ["O", 0.9977, 0.9723, 0.7683], ["O", 0.204, 0.37, 0.6476], ["O", 0.3035, 0.3199, 0.5385], ["O", 0.4858, 0.6221, 0.6959], ["O", 0.8477, 0.4826, 0.7406], ["O", 0.5841, 0.2704, 0.9597], ["O", 0.7428, 0.8143, 0.4823], ["Si", 0.3101, 0.1108, 0.727], ["O", 0.8677, 0.8613, 0.9885], ["Hf", 0.7494, 0.479, 0.563], ["O", 0.295, 0.7388, 0.5633], ["O", 0.7239, 0.7344, 0.6307], ["O", 0.6175, 0.6304, 0.761], ["Si", 0.0896, 0.7539, 0.9066], ["O", 0.6658, 0.0076, 0.9652], ["O", 0.9185, 0.0066, 0.8444], ["Si", 0.2078, 0.2298, 0.661], ["O", 0.3272, 0.9603, 0.5959], ["O", 0.4463, 0.1468, 0.7354], ["Si", 0.3723, 0.6702, 0.67], ["O", 0.0951, 0.1009, 0.5256], ["O", 0.7948, 0.0923, 0.7834], ["O", 0.7523, 0.2491, 0.464], ["O", 0.946, 0.4696, 0.4542], ["Si", 0.7484, 0.7821, 0.6764], ["O", 0.2639, 0.8109, 0.4567], ["O", 0.8373, 0.6912, 0.6996], ["O", 0.1861, 0.5081, 0.9565], ["O", 0.9729, 0.8125, 0.8852], ["O", 0.3255, 0.2325, 0.9059], ["Si", 0.3402, 0.7345, 0.785], ["O", 0.3714, 0.3681, 0.4355], ["O", 0.0964, 0.4283, 0.5129], ["O", 0.4561, 0.9494, 0.4553], ["Hf", 0.6005, 0.7043, 0.9025], ["O", 0.8463, 0.2466, 0.7251], ["O", 0.0691, 0.0438, 0.4488], ["Hf", 0.1417, 0.9171, 0.7392], ["O", 0.2068, 0.418, 0.7951], ["O", 0.5884, 0.0192, 0.645], ["Si", 0.1187, 0.6741, 0.6915], ["Si", 0.7747, 0.9151, 0.5179], ["O", 0.3776, 0.8705, 0.9856], ["Si", 0.3775, 0.8564, 0.4835], ["Si", 0.9046, 0.9409, 0.8867], ["Si", 0.0759, 0.0953, 0.9359], ["O", 0.9595, 0.4821, 0.9333], ["O", 0.575, 0.7218, 0.9666], ["O", 0.3538, 0.7606, 0.8325], ["Hf", 0.4394, 0.6529, 0.5473], ["O", 0.7424, 0.1671, 0.9122], ["O", 0.2608, 0.6617, 0.7017], ["Si", 0.3456, 0.4549, 0.7954], ["O", 0.1075, 0.5955, 0.6497], ["Si", 0.6817, 0.7565, 0.5848], ["Si", 0.6763, 0.036, 0.9168], ["Si", 0.5396, 0.4442, 0.8612], ["Si", 0.8982, 0.6208, 0.7375], ["O", 0.7065, 0.0399, 0.5039], ["Si", 0.9306, 0.064, 0.7993], ["O", 0.1867, 0.0218, 0.9567], ["O", 0.1237, 0.6198, 0.4315], ["O", 0.0773, 0.1595, 0.6545], ["O", 0.8493, 0.3989, 0.5208], ["O", 0.2332, 0.2284, 0.7109], ["Si", 0.2659, 0.8808, 0.5618], ["O", 0.4452, 0.7893, 0.7555], ["O", 0.5446, 0.4807, 0.5501], ["O", 0.9171, 0.9444, 0.5213], ["O", 0.6898, 0.0813, 0.7116], ["O", 0.9921, 0.2524, 0.4756], ["O", 0.1026, 0.6166, 0.8919], ["O", 0.2445, 0.2238, 0.835], ["O", 0.2138, 0.7967, 0.7722], ["Si", 0.9682, 0.3863, 0.4948], ["O", 0.047, 0.348, 0.7362], ["O", 0.9116, 0.403, 0.6706], ["O", 0.5457, 0.2252, 0.5036], ["Hf", 0.4547, 0.3811, 0.5125], ["O", 0.061, 0.7516, 0.9563], ["O", 0.8902, 0.8962, 0.4282], ["Si", 0.8726, 0.3931, 0.6242], ["O", 0.3381, 0.9827, 0.8598], ["O", 0.1396, 0.3855, 0.8892], ["O", 0.7252, 0.8805, 0.5619], ["O", 0.8241, 0.1273, 0.6466], ["O", 0.2221, 0.0832, 0.7653], ["O", 0.0382, 0.2019, 0.9677], ["O", 0.3806, 0.375, 0.9859], ["O", 0.9726, 0.0479, 0.5919], ["O", 0.04, 0.6125, 0.7269], ["Si", 0.207, 0.5061, 0.6295], ["O", 0.489, 0.1765, 0.8123], ["O", 0.088, 0.8172, 0.6927], ["Si", 0.6586, 0.2848, 0.917], ["O", 0.8689, 0.6755, 0.7814], ["Si", 0.7206, 0.0382, 0.6663], ["O", 0.1841, 0.4927, 0.5817], ["O", 0.8004, 0.9155, 0.6698], ["O", 0.7307, 0.652, 0.5554], ["O", 0.7744, 0.639, 0.917], ["O", 0.6391, 0.2624, 0.7594], ["Si", 0.8166, 0.513, 0.9333], ["Hf", 0.1446, 0.26, 0.7768], ["O", 0.7606, 0.9295, 0.8979], ["O", 0.0045, 0.1889, 0.8028], ["O", 0.5372, 0.7503, 0.5836], ["O", 0.4099, 0.4417, 0.8395], ["Si", 0.0982, 0.4938, 0.9174], ["O", 0.3215, 0.9345, 0.5192], ["O", 0.3544, 0.5911, 0.7797], ["Si", 0.9161, 0.3707, 0.7183], ["Si", 0.3414, 0.8435, 0.8726], ["Si", 0.6528, 0.1559, 0.4829], ["O", 0.3951, 0.8066, 0.6561], ["O", 0.7485, 0.3969, 0.9154], ["O", 0.2239, 0.2059, 0.465]]}, "definitions": "The barrier for holes is the channel's valence edge less the insulator's, and that for electrons is the insulator's conduction edge less the channel's. By our own rule, the glass's valence edge passes over one filled level for every 20 anions, which in oxides usually puts it 0.2 to 0.7 eV under the highest, and with nitrogen can put it further. Its conduction edge passes over up to as many empty levels that are spread over fewer than ten atoms.", "run_times": ["r²SCAN and HSE06 on the channel's crystal in our DFT code (8 atoms): 40 s on 16 vCPUs (AMD EPYC).", "melt, quench and vibrations of the glass with PET-MAD, 6 runs (105 atoms): 878 to 936 s each on 4 vCPUs (Intel Xeon).", "r²SCAN relaxation of the glass in our DFT code, 6 runs (105 atoms): 92 to 231 s each on 16 vCPUs (AMD EPYC, Intel Xeon).", "levels of the glass in our DFT code, once with HSE06 and twice with dielectric-dependent PBE0, 6 runs (105 atoms): 227 to 608 s each on 16 vCPUs (AMD EPYC, Intel Xeon).", "melt and quench of the insulator on the channel with PET-MAD, 10 runs (239 atoms): 597 to 1,427 s each on 16 vCPUs (AMD EPYC, Intel Xeon).", "r²SCAN relaxation of the stack in our DFT code, 10 runs (239 atoms): 244 to 1,088 s each on 16 vCPUs (AMD EPYC, Intel Xeon)."]}